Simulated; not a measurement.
{"formula": "Fe3CrSb2(PO4)6", "space_group": "R3", "property": "band gap and magnetic moments under pressure", "method": {"name": "r²SCAN+U (U = 2.5 eV on Fe and 1 eV on Cr), from cells of slightly less and more volume with the shape and atoms relaxed, at 0 K", "program": "dft", "known_error": "In our tests of r²SCAN on nine mostly stiff crystals without moments, the gap's dE/d ln V was on average 1.0 eV from the measured one and its dE/dP 7 meV per GPa, though a soft crystal's error per GPa can be many times that, and those tests say nothing of a magnet's slopes."}, "notes": ["The slopes leave out spin–orbit coupling, which can change them.", "The remaining notes are on the crystal's structure and ground state.", "In our tests on oxides, the gap in r²SCAN with a U missed measured ones by 0.5 eV on average, and was about as often too wide as too narrow.", "r²SCAN+U can choose the wrong magnetic order, or give one to a crystal that really has none."], "caution": "Some of these results are doubtful; see the notes after them.", "structure": {"cell": {"a": 8.57, "c": 22.176}, "sites": [["Fe", "3a", 0, 0, 0], ["Fe", "3a", 0, 0, 0.1973], ["Fe", "3a", 0, 0, 0.4995], ["Cr", "3a", 0, 0, 0.6984], ["Sb", "3a", 0, 0, 0.3611], ["Sb", "3a", 0, 0, 0.8624], ["P", "9b", 0.0414, 0.6676, 0.7594], ["P", "9b", 0.0436, 0.3768, 0.2603], ["O", "9b", 0.0264, 0.2101, 0.5357], ["O", "9b", 0.0277, 0.8161, 0.0353], ["O", "9b", 0.0149, 0.1872, 0.2569], ["O", "9b", 0.0161, 0.8305, 0.756], ["O", "9b", 0.1396, 0.6742, 0.8167], ["O", "9b", 0.1423, 0.4677, 0.3175], ["O", "9b", 0.1768, 0.4846, 0.5952], ["O", "9b", 0.1741, 0.6869, 0.0945]], "relaxed_in": "r²SCAN+U (U = 2.5 eV on Fe and 1 eV on Cr)", "starting_structure": "a calculated one from the Materials Project"}, "values": {"gap_slope_with_pressure_meV_per_GPa": null, "gap_slope_with_log_volume_eV": null, "least_direct_gap_slope_with_log_volume_eV": null, "log_moment_slope_with_log_volume": null, "hydrostatic_bulk_modulus_GPa": null}, "ground_state": {"method": "r²SCAN+U", "program": "dft", "energy_above_hull_meV_per_atom": 41, "band_gap_eV": 2.28, "band_gap_with_spin_orbit_eV": 2.28, "magnetic_order": "ferrimagnetic", "kind_of_order_is_decided_in_this_method": false}, "notes_on_the_results": {"notes": ["Under pressure the cell's shape doesn't follow smoothly, so the numbers that follow may be far off, and don't count as results. With 2% less and more volume (steps of 0.02 in ln V), and the shape and atoms relaxed, in the same magnetic order, the pressure changes by +1.34 and −1.42 GPa, which is a bulk modulus of 69.0 GPa. Each 1% of volume changes a by 0.26% and c by 0.48%. The r²SCAN+U gap changes by +12 meV when squeezed and by −11 meV when stretched, so dE/d ln V is −0.59 eV and dE/dP is 8.5 meV per GPa. The least direct gap changes by +41 meV when squeezed and by −36 meV when stretched, so its dE/d ln V is −1.93 eV and its dE/dP is 27.9 meV per GPa. The integral of the spin density's size, which is 0.50 μB per atom, changes by +0.01% when squeezed and by +0.01% when stretched, so d ln m/d ln V is 0.00. The net moment doesn't change.", "Its elastic constants didn't settle whether the structure is mechanically stable, and these results are for it with its symmetry kept.", "The remaining notes are on the crystal's structure and ground state.", "The magnetic order is undecided, since the lowest states are too close to rank with confidence."]}, "run_times": {"this_property": ["r²SCAN+U relaxation in a fixed cell, 7 runs (36 atoms, 98 k-points, spin-polarised): from 2.0 min (6 steps) to 3.2 min (9 steps) on 16 vCPUs (AMD EPYC), summing to 18 min.", "r²SCAN+U single point with band energies, 3 runs (36 atoms, 98 k-points, spin-polarised): from 57 s (bands at 33 k-points) to 64 s (bands at 32 k-points) on 16 vCPUs (AMD EPYC), summing to 3.0 min.", "Together these used 5.5 vCPU-hours."]}}